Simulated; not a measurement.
{"formula": "NbCr2", "space_group": "Fd-3m", "property": "relaxed structure and ground state", "method": {"name": "AM05", "program": "VASP 6.6.1", "in_general": "The crystal is relaxed with density functional theory in VASP, a plane-wave PAW code, using AM05, a GGA functional, with spin. DFT starts from a learned potential's guess (PET-MAD or PET-OMat) where that lies near the starting structure, and from the starting structure too where the guess goes far. A few collinear magnetic orders are tried wherever a moment survives, and the relaxation keeps the starting symmetry unless such an order lowers it. All this is at 0 K, for perfectly ordered crystals, without zero-point energy, spin–orbit coupling, a Hubbard U or long-range dispersion forces. VASP gives the energies, forces and stresses, and our own optimiser moves the atoms and the cell, with the stress corrected for the finite cutoff."}, "structure": {"origin_choice": 2, "cell": {"a": 6.865}, "sites": [["Nb", "8a", 0.125, 0.125, 0.125], ["Cr", "16d", 0.5, 0.5, 0.5]], "relaxed_in": "AM05", "starting_structure": "a measured one from the Crystallography Open Database", "before_relaxation": {"space_group": "Fd-3m", "origin_choice": 2, "cell": {"a": 6.974}, "sites": [["Nb", "8a", 0.125, 0.125, 0.125], ["Cr", "16d", 0.5, 0.5, 0.5]]}}, "values": {"volume_Å3_per_atom": 13.48, "density_g_per_cm3": 8.08, "formation_energy_eV_per_atom": -0.038, "band_gap_eV": 0.0, "magnetic_order": "none"}, "measured": ["Measured at an unlisted temperature: a = 6.974 Å (Izvestiya Akademii Nauk SSSR, Neorganicheskie Materialy 1, 2205, 1965; COD 1524739). The relaxed volume is 4.6% smaller."], "notes_on_the_results": {"notes": ["Relaxed NbCr₂: space group Fd-3m, 6 atoms in the primitive cell, 13.48 Å³ per atom, 8.08 g/cm³", "Neighbours: Nb has 12 Cr at 2.85 Å and 4 Nb at 2.97 Å. Cr has 6 Cr at 2.43 Å and 6 Nb at 2.85 Å [icosahedron].", "Formation energy: −0.038 eV per atom, from bcc Nb (space group Im-3m) and bcc Cr (space group Im-3m).", "Magnetism: no moments. No lower state came from starting with parallel or opposed spins.", "Band gap (AM05): none, so it is a metal. The density of states at the Fermi level, averaged over about 0.1 eV, is 1.18 per eV per atom."]}, "run_times": {"this_calculation": ["VASP, AM05 single point, 17 runs: from 22 s (6 atoms, 7×7×7 k-mesh, light settings) to 4.7 min (12 atoms, 256 k-points, spin-polarised, light settings) on 16 vCPUs, summing to 31 min.", "The learned potential PET-OMat, finite-difference Hessian to precondition DFT's relaxation (6 atoms): 10 s on 4 vCPUs (AMD EPYC).", "VASP, AM05 relaxation (6 atoms, 6×6×6 k-mesh, 3 steps): 56 s on 16 vCPUs (Intel Xeon).", "VASP, AM05 single point with band energies (6 atoms, 8×8×8 k-mesh, bands at 68 k-points): 60 s on 16 vCPUs (AMD EPYC).", "Together these used 8.8 vCPU-hours."]}}